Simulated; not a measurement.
{"formula": "Na3Sc3TiTe8", "space_group": "R-3m", "property": "relaxed structure and formation energy", "method": {"name": "r²SCAN+rVV10", "program": "dft"}, "notes": ["A learned potential took the relaxation's first steps, and DFT finished it. No distortion of lower symmetry was looked for, except any that an order of spins or orbitals brings, so the crystal may be unstable against one.", "The values with spin–orbit coupling rest on a further run, with no atom moved. All the others leave it out. The states at the Fermi level that it has with the coupling are averaged over about 0.1 eV.", "The hull is built from a list of measured and predicted phases of these elements, in the same method. Most of those were relaxed by a learned potential and then loosely by DFT, which in a few left the potential's cell as it was.", "In our tests the cohesive energies of 22 transition metals missed by 0.4 eV per atom on average, and a compound carries its elements' errors in proportion.", "A label such as Te1 counts that element's sites, in the structure's order.", "The formation energy is relative to bcc Na, hcp Sc (ferromagnetic in r²SCAN+rVV10, unlike the real metal; the moments lower that metal by about 40 meV per Sc atom), ω-Ti (lower in r²SCAN+rVV10 than its usual form) and trigonal Te.", "Our list of phases has no other structure of this formula, so none was compared.", "With spin–orbit coupling a gap in r²SCAN+rVV10 is usually too narrow, so it needn't be nearer the real one than the gap without."], "caution": "Some of these results are doubtful; see the notes after them.", "values": {"formation_energy_eV_per_atom": -1.26, "energy_above_hull_meV_per_atom": 34, "cohesive_energy_eV_per_atom": 3.99, "band_gap_eV": 0.25, "gap_is_direct": true, "least_direct_gap_eV": 0.25, "density_g_per_cm3": 4.78, "volume_Å3_per_atom": 29.5, "magnetic_order": "none", "formation_energy_with_spin_orbit_eV_per_atom": -1.252, "band_gap_with_spin_orbit_eV": 0.0, "states_at_fermi_level_with_spin_orbit_per_eV_per_atom": 0.1, "dimensions_of_bonding": 3, "is_polar": false, "nearest_neighbours_Å": {"Ti–Te": 2.84, "Sc–Te": 2.92, "Na–Te": 3.15}, "neighbours": {"Na": "6 Te (2 at 3.15 and 4 at 3.16 Å) [NaTe₆ octahedron, angles 79 to 101°]", "Sc": "6 Te at 2.92 Å [ScTe₆ octahedron, angles 87 to 93°]", "Ti": "6 Te at 2.84 Å [TiTe₆ octahedron]", "Te1": "3 Sc at 2.92 Å and 3 Na at 3.15 Å", "Te2": "1 Ti at 2.84 Å, 2 Sc at 2.92 Å and 2 Na at 3.16 Å"}, "lowest_mixture_of_other_formulas": [{"formula": "NaScTe2", "space_group": "R-3m", "share_of_atoms": 0.8, "formation_energy_eV_per_atom": -1.409, "structure_is_by_analogy": true}, {"formula": "TiTe2", "space_group": "P-3m1", "share_of_atoms": 0.2, "formation_energy_eV_per_atom": -0.83, "structure_is_from": "the Materials Project"}], "energy_above_that_mixture_meV_per_atom": 34}, "structure": {"cell": {"a": 8.256, "c": 22.488}, "sites": [["Na", "9d", 0.5, 0, 0.5], ["Sc", "9e", 0.5, 0, 0], ["Ti", "3a", 0, 0, 0], ["Te", "6c", 0, 0, 0.2585], ["Te", "18h", 0.1622, 0.8378, 0.0726]], "relaxed_in": "r²SCAN+rVV10", "before_relaxation": {"source": "a calculated one from the Alexandria database", "space_group": "R-3m", "cell": {"a": 8.268, "c": 23.138}, "sites": [["Na", "9d", 0.5, 0, 0.5], ["Sc", "9e", 0.5, 0, 0], ["Ti", "3a", 0, 0, 0], ["Te", "6c", 0, 0, 0.2596], ["Te", "18h", 0.1618, 0.8382, 0.0712]]}}, "notes_on_the_results": {"notes": ["With a gap as narrow as this crystal's, r²SCAN+rVV10 can put the wrong valley lowest, as it does in Ge.", "Through its 6 Te, Na shares edges with 4 Na, 4 Sc and 2 Ti, and corners with 6 Sc. Through its 6 Te, Sc shares edges with 4 Na, 4 Sc and 2 Ti, and corners with 6 Na. Through its 6 Te, Ti shares edges with 6 Na and 6 Sc.", "No lower state came from starting with parallel or opposed spins.", "The band gap is direct, at Γ.", "With spin–orbit coupling any gap is at most 0.02 eV.", "In r²SCAN+rVV10, a gap as narrow as this crystal's is often half the real one, or less."], "on_the_method": {"known_error": "On compounds with a large volume per atom in our tests, it missed measured formation enthalpies by 0.06 eV per atom and volumes by 1.7% on average. Its competing phases and elements may have used any of our builds. Put on one zero, their energies agreed within 0.13 meV per atom in nine of ten, but about one magnetic run in fifty ended in another state."}}, "run_times": {"relaxation_and_ground_state": ["The learned potential PET-MAD, first guess at the structure, which DFT may not use (15 atoms): 9 s on 4 vCPUs (Intel Xeon).", "r²SCAN+rVV10 single point, 6 runs (15 atoms): from 7 s (3×3×3 k-mesh, light settings) to 23 s (25 k-points, spin-polarised) on 4 vCPUs (Intel Xeon), summing to 79 s.", "r²SCAN+rVV10 single point, 4 runs: from 8 s (15 atoms, 128 k-points) to 20 s (30 atoms, 16 k-points, spin-polarised, light settings) on 16 vCPUs, summing to 65 s.", "r²SCAN+rVV10 relaxation (15 atoms, 50 k-points, 5 steps): 8 s on 16 vCPUs (Intel Xeon).", "r²SCAN+rVV10 single point (15 atoms, 3×3×3 k-mesh, spin-polarised, light settings): 20 s on 4 vCPUs (Intel Xeon).", "r²SCAN+rVV10 single point with band energies (15 atoms, 4×4×4 k-mesh, bands at 50 k-points): 14 s on 16 vCPUs (Intel Xeon).", "r²SCAN+rVV10 single point with band energies (15 atoms, 4×4×4 k-mesh, bands at 3 k-points): 19 s on 4 vCPUs (Intel Xeon).", "r²SCAN+rVV10+SOC single point with band energies (15 atoms, 3×3×3 k-mesh, bands at 8 k-points): 19 s on 16 vCPUs (Intel Xeon).", "r²SCAN+rVV10+SOC single point with density of states (15 atoms, 50 k-points, 400-point k-mesh for the density of states): 5.3 min on 16 vCPUs (Intel Xeon).", "Together these used 2.0 vCPU-hours."]}}